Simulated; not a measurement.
{"formula": "LaMg2NbN4", "space_group": "Pmn2_1", "property": "phonon spectrum", "method": {"name": "harmonic phonons by finite displacements in r²SCAN", "program": "The DFT code for the forces and phonopy 4.13 for the interpolation, with our own scripts for the force constants and sums", "known_error": "In our tests of r²SCAN on insulators without moments, the highest optical frequency at Γ, without any longitudinal shift, was typically 1.3% from the measured one (91 crystals) and the entropy at 298 K 1.2% (62), with nine in ten within about 6 and 4%, but one soft polar mode was 30% too low."}, "notes": ["The force constants are from frozen waves at 8 distinct wavevectors, on a superlattice that is at least 10 Å across.", "The LO–TO splitting is from Born charges and ε∞ found by perturbation theory with r²SCAN.", "The optical frequencies at Γ are without the shift of the longitudinal modes.", "The sums over the modes are given whether or not the crystal survives to each temperature, and leave out anharmonicity and thermal expansion.", "An instability between the calculated wavevectors could be missed, as could a weak one to a uniform strain.", "The Debye temperature is that of a Debye spectrum with the same mean frequency, and can lie far from the usual one, which rests on the sound waves.", "The dispersion's lines are in the reciprocal axes of the conventional cell, and run from Γ up to the wave that doubles the primitive cell. A point with * is interpolated, which is least sure for the lowest branches, and can make a real mode imaginary. At ζ = 0 the longitudinal modes have their shift for that direction.", "Wavevectors q are in the reciprocal axes of the conventional cell.", "The remaining notes are on the crystal's structure and ground state.", "The gap in r²SCAN is typically 20 to 30% too narrow, by our tests."], "structure": {"cell": {"a": 7.4, "b": 5.938, "c": 5.465}, "sites": [["La", "2a", 0, 0.1776, 0], ["Mg", "4b", 0.2493, 0.3316, 0.4846], ["Nb", "2a", 0, 0.8056, 0.4797], ["N", "2a", 0, 0.1352, 0.5322], ["N", "2a", 0, 0.786, 0.1245], ["N", "4b", 0.2162, 0.6608, 0.6055]], "relaxed_in": "r²SCAN", "starting_structure": "a calculated one from the Alexandria database"}, "values": {"has_imaginary_modes": false, "highest_frequency_cm-1": 823, "optical_frequencies_at_gamma_cm-1": [87, 100, 106, 153, 160, 173, 177, 187, 190, 218, 251, 252, 270, 284, 292, 308, 308, 311, 315, 327, 340, 345, 373, 374, 384, 390, 407, 410, 413, 472, 473, 481, 498, 499, 500, 512, 514, 606, 626, 639, 642, 681, 686, 797, 816], "highest_longitudinal_frequency_at_gamma_cm-1": 823, "frequencies_at_zone_boundary_cm-1": {"q = (0, 1/2, 0)": [55, 68, 73, 80, 82, 108, 146, 153, 167, 179, 188, 207, 214, 238, 240, 259, 262, 294, 302, 306, 321, 323, 325, 332, 354, 359, 366, 369, 400, 408, 414, 424, 465, 484, 488, 497, 500, 501, 512, 559, 634, 636, 643, 656, 683, 733, 804, 814], "q = (1/2, 1/2, 0)": [57, 57, 89, 89, 116, 116, 147, 147, 173, 173, 206, 206, 230, 230, 249, 249, 280, 280, 292, 292, 317, 317, 339, 339, 354, 354, 381, 381, 410, 410, 432, 432, 456, 456, 484, 484, 497, 497, 530, 530, 626, 626, 644, 644, 739, 739, 808, 808], "q = (0, 0, 1/2)": [69, 69, 78, 78, 93, 93, 153, 153, 169, 169, 191, 191, 215, 215, 232, 232, 255, 255, 312, 312, 316, 316, 327, 327, 379, 379, 381, 381, 410, 410, 422, 422, 464, 464, 503, 503, 521, 521, 521, 521, 620, 620, 663, 663, 715, 715, 813, 813], "q = (1/2, 0, 1/2)": [72, 72, 87, 87, 119, 119, 147, 147, 160, 160, 188, 188, 221, 221, 251, 251, 266, 266, 286, 286, 317, 317, 342, 342, 356, 356, 394, 394, 410, 410, 442, 442, 454, 454, 492, 492, 505, 505, 535, 535, 614, 614, 660, 660, 733, 733, 813, 813], "q = (1/2, 0, 0)": [73, 73, 76, 76, 129, 129, 140, 140, 162, 162, 191, 191, 248, 248, 269, 269, 279, 279, 295, 295, 316, 316, 332, 332, 366, 366, 393, 393, 396, 396, 451, 451, 458, 458, 488, 488, 504, 504, 507, 507, 619, 619, 638, 638, 758, 758, 813, 813], "q = (1/2, 1/2, 1/2)": [78, 78, 94, 94, 117, 117, 154, 154, 172, 172, 189, 189, 200, 200, 227, 227, 274, 274, 288, 288, 327, 327, 340, 340, 348, 348, 377, 377, 405, 405, 436, 436, 460, 460, 491, 491, 509, 509, 515, 515, 650, 650, 681, 681, 705, 705, 815, 815], "q = (0, 1/2, 1/2)": [83, 83, 83, 83, 101, 101, 157, 157, 178, 178, 190, 190, 207, 207, 226, 226, 230, 230, 318, 318, 326, 326, 329, 329, 351, 351, 369, 369, 413, 413, 416, 416, 468, 468, 490, 490, 524, 524, 543, 543, 644, 644, 663, 663, 703, 703, 815, 815]}, "dispersion_cm-1": {"(ζ, 0, 0)": {"ζ = 0": [0, 0, 0, 87, 100, 106, 153, 160, 177, 180, 187, 190, 218, 251, 252, 270, 284, 303, 308, 308, 311, 315, 340, 340, 345, 373, 374, 384, 390, 407, 410, 429, 473, 481, 482, 498, 500, 510, 512, 514, 606, 626, 642, 681, 686, 797, 798, 816], "ζ = 1/4*": [38, 41, 71, 96, 98, 114, 149, 153, 160, 178, 193, 202, 213, 258, 259, 275, 276, 292, 297, 306, 314, 316, 335, 335, 355, 372, 387, 390, 391, 402, 423, 434, 471, 477, 484, 495, 500, 508, 508, 511, 609, 629, 635, 652, 722, 783, 807, 816], "ζ = 1/2": [73, 73, 76, 76, 129, 129, 140, 140, 162, 162, 191, 191, 248, 248, 269, 269, 279, 279, 295, 295, 316, 316, 332, 332, 366, 366, 393, 393, 396, 396, 451, 451, 458, 458, 488, 488, 504, 504, 507, 507, 619, 619, 638, 638, 758, 758, 813, 813]}, "(0, ζ, 0)": {"ζ = 0": [0, 0, 0, 87, 100, 106, 153, 167, 173, 177, 190, 193, 218, 251, 252, 274, 284, 292, 308, 309, 311, 315, 327, 344, 345, 373, 377, 384, 390, 407, 413, 419, 472, 473, 481, 499, 500, 509, 514, 568, 606, 626, 639, 664, 686, 741, 797, 823], "ζ = 1/4*": [41, 43, 65, 84, 94, 108, 149, 157, 159, 182, 193, 197, 204, 252, 253, 257, 284, 291, 306, 308, 314, 326, 328, 336, 343, 361, 375, 375, 401, 401, 415, 426, 466, 477, 488, 499, 503, 506, 508, 559, 625, 631, 641, 659, 684, 737, 801, 819], "ζ = 1/2": [55, 68, 73, 80, 82, 108, 146, 153, 167, 179, 188, 207, 214, 238, 240, 259, 262, 294, 302, 306, 321, 323, 325, 332, 354, 359, 366, 369, 400, 408, 414, 424, 465, 484, 488, 497, 500, 501, 512, 559, 634, 636, 643, 656, 683, 733, 804, 814]}, "(0, 0, ζ)": {"ζ = 0": [0, 0, 0, 87, 100, 106, 160, 168, 173, 186, 187, 190, 218, 251, 252, 270, 284, 292, 308, 308, 312, 317, 327, 340, 373, 374, 376, 384, 390, 409, 410, 413, 472, 481, 498, 499, 500, 503, 512, 519, 606, 639, 642, 681, 686, 752, 797, 816], "ζ = 1/4*": [41, 53, 82, 84, 91, 101, 144, 148, 172, 183, 183, 195, 201, 247, 254, 259, 265, 266, 311, 312, 312, 320, 321, 335, 375, 377, 380, 385, 396, 415, 415, 418, 465, 472, 498, 508, 510, 511, 513, 520, 607, 639, 646, 679, 690, 740, 804, 816], "ζ = 1/2": [69, 69, 78, 78, 93, 93, 153, 153, 169, 169, 191, 191, 215, 215, 232, 232, 255, 255, 312, 312, 316, 316, 327, 327, 379, 379, 381, 381, 410, 410, 422, 422, 464, 464, 503, 503, 521, 521, 521, 521, 620, 620, 663, 663, 715, 715, 813, 813]}}, "density_of_states": {"bin_width_cm-1": 50, "percent_of_modes": [1, 8, 5, 10, 7, 7, 12, 8, 8, 8, 8, 0, 5, 4, 3, 0, 4]}, "mean_frequency_cm-1": 368, "mean_frequency_by_element_cm-1": {"La": 126, "Mg": 308, "Nb": 265, "N": 485}, "debye_temperature_of_the_mean_frequency_K": 707, "widest_gap_cm-1": 38, "branch_groups": [{"branches": 6, "range_cm-1": [0, 131], "kinetic_energy_percent": {"La": 72, "Nb": 12}}, {"branches": 34, "range_cm-1": [140, 568], "kinetic_energy_percent": {"N": 48, "Mg": 34, "Nb": 13}}, {"branches": 8, "range_cm-1": [606, 823], "kinetic_energy_percent": {"N": 89, "Nb": 10}}], "zero_point_energy_meV_per_atom": 68.5, "vibrational_free_energy_meV_per_atom": {"50 K": 68, "100 K": 67, "200 K": 58, "298 K": 42, "600 K": -42, "1000 K": -209}, "vibrational_entropy_J_per_K_mol_atoms": {"50 K": 1.4, "100 K": 4.6, "200 K": 12.2, "298 K": 18.9, "600 K": 33.8, "1000 K": 45.9}, "isochoric_heat_capacity_J_per_K_mol_atoms": {"50 K": 2.7, "100 K": 7.2, "200 K": 14.7, "298 K": 18.8, "600 K": 23.0, "1000 K": 24.2}, "isochoric_specific_heat_at_298_K_J_per_g_K": 0.447, "mean_on_site_force_constant_N_per_m": {"La": 187, "Mg": 151, "Nb": 571, "N": 221}, "rms_displacement_along_one_axis_at_298_K_Å": {"La": 0.085, "Mg": 0.083, "Nb": 0.067, "N": 0.087}, "rms_displacement_along_one_axis_at_0_K_Å": {"La": 0.036, "Mg": 0.051, "Nb": 0.032, "N": 0.056}, "rms_displacement_by_axis_at_298_K_Å": {"La": {"a": 0.074, "b": 0.094, "c": 0.087}, "Mg": {"a": 0.083, "b": 0.08, "c": 0.086}, "Nb": {"a": 0.06, "b": 0.068, "c": 0.072}, "N": {"a": 0.082, "b": 0.087, "c": 0.091}}}, "ground_state": {"method": "r²SCAN", "program": "dft", "energy_above_hull_meV_per_atom": 10, "magnetic_order": "none"}, "notes_on_the_results": {"notes": ["The zone's boundary is listed only where a wave doubles the cell. The softest mode there has 63% of its kinetic energy on La, 16% on N and 13% on Mg, and moves the atoms mostly along a."]}, "run_times": {"this_property": ["r²SCAN single point, 29 runs (16 atoms, 64 k-points): 22 to 31 s each on 4 vCPUs (AMD EPYC), summing to 13 min.", "r²SCAN single point, 90 runs (32 atoms, 32 k-points): 14 to 24 s each on 16 vCPUs (AMD EPYC), summing to 27 min.", "r²SCAN DFPT permittivity and Born charges with their ground state (16 atoms, 36 k-points, further k-points of its own for the field's response): 18 s on 16 vCPUs (AMD EPYC).", "phonopy, phonon spectrum and thermal properties from given force constants (16 atoms): 4 s on 4 vCPUs (AMD EPYC).", "phonopy, phonon density of states from given force constants (16 atoms): 3 s on 4 vCPUs (AMD EPYC).", "phonopy, phonon dispersion from given force constants (16 atoms): 2 s on 4 vCPUs (AMD EPYC).", "Together these used 8.1 vCPU-hours."]}}